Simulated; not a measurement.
{"formula": "VCo3", "space_group": "P6_3/mmc", "property": "relaxed structure and ground state", "method": {"name": "HSEsol", "program": "dft", "in_general": "The crystal is relaxed with density functional theory in a plane-wave PAW code, using HSEsol, a hybrid of PBEsol with a quarter of exact exchange at short range, with spin. DFT starts from a learned potential's guess (PET-MAD or PET-OMat) where that lies near the starting structure, and from the starting structure too where the guess goes far. A few collinear magnetic orders are tried wherever a moment survives, and the relaxation keeps the starting symmetry unless such an order lowers it. All this is at 0 K, for perfectly ordered crystals, without zero-point energy, spin–orbit coupling, a Hubbard U or long-range dispersion forces. Here r²SCAN relaxes each crystal first and searches its magnetic orders. HSEsol then relaxes it again on a coarser k-mesh, and its energy is corrected to the usual mesh by the change that r²SCAN shows between the two. In HSE06, where we tested it, that leaves an error of about 2 meV per atom in an insulator, and up to 20 in a metal. Where both functionals give a crystal no moments and a gap of over 0.15 eV, and r²SCAN shows that the coarser mesh displaces its structure, that is corrected in the same way.", "caveats": ["The hcp Co that was compared keeps the crystal's symmetry. In our tests in HSE06, a state of its d orbitals with lower symmetry lay up to 0.11 eV per atom below that, though still above fcc Co.", "HSEsol keeps HSE06's screening length, which HSE06's authors chose partly by its agreement with 13 solids' measured band gaps."]}, "notes": ["HSEsol began from r²SCAN's result, and ran on a coarser k-mesh. Its energy is corrected to the usual mesh by the change that r²SCAN shows between the two, which in a metal leaves it uncertain by 5 to 20 meV per atom.", "The hcp Co that was compared keeps the crystal's symmetry. In our tests in HSE06, a state of its d orbitals with lower symmetry lay up to 0.11 eV per atom below that, though still above fcc Co."], "caution": "Some of these results are doubtful; see the notes after them.", "structure": {"cell": {"a": 5.064, "c": 12.755}, "sites": [["V", "2b", 0, 0, 0.25], ["V", "4f", "1/3", "2/3", 0.0842], ["Co", "6h", 0.5028, 0.0056, 0.25], ["Co", "12k", 0.1663, 0.3326, 0.5817]], "relaxed_in": "HSEsol", "starting_structure": "a calculated one from the Materials Project", "before_relaxation": {"space_group": "P6_3/mmc", "cell": {"a": 4.924, "c": 12.012}, "sites": [["V", "2b", 0, 0, 0.25], ["V", "4f", "1/3", "2/3", 0.089], ["Co", "6h", 0.5047, 0.0094, 0.25], ["Co", "12k", 0.1662, 0.3324, 0.5825]]}}, "values": {"volume_Å3_per_atom": 11.8, "density_g_per_cm3": 8.01, "formation_energy_eV_per_atom": 0.026, "band_gap_eV": 0.0, "magnetic_order": "ferrimagnetic", "net_spin_moment_μB_per_formula_unit": 2.42, "largest_atomic_spin_moment_μB": 2.14}, "notes_on_the_results": {"notes": ["Relaxed VCo₃: space group P6_3/mmc, 24 atoms in the primitive cell, 11.80 Å³ per atom, 8.01 g/cm³", "Neighbours: V1 has 12 Co (6 at 2.53 and 6 at 2.60 Å) [anticuboctahedron]. V2 has 12 Co (6 at 2.53, 3 at 2.57 and 3 at 2.58 Å) [cuboctahedron]. Co1 has 8 Co (2 at 2.49, 2 at 2.58 and 4 at 2.59 Å) and 4 V (2 at 2.53 and 2 at 2.58 Å) [anticuboctahedron]. Co2 has 8 Co at 2.53 to 2.59 Å and 4 V (2 at 2.53, 1 at 2.57 and 1 at 2.60 Å) [cuboctahedron]. The shortest V–V distance is 3.61 Å.", "Formation energy: 0.026 eV per atom, from bcc V (space group Im-3m, ferromagnetic in the lowest state that our search found in HSEsol, unlike the real metal) and ferromagnetic fcc Co (space group Fm-3m; HSEsol puts this form 172 meV per atom lower than hcp Co).", "Magnetism: ferrimagnetic, with a net moment of 2.42 μB per formula unit (μ₀M = 0.596 T). Spins are parallel out to 2.49 Å, and opposed in all of the Co1–V1 pairs at 2.53 Å and in all of the Co2–V2 pairs at 2.53 Å. The moments within atomic spheres, whose radii are about 0.4 of each atom's shortest bond and so grow with it, are V1 −1.98, V2 −2.14, Co1 1.94, Co2 1.62 μB. This order is the lowest that a search in r²SCAN found from 86 collinear starts.", "The d or f electrons can settle in several states. Started with a U on them, they end 66 meV per atom lower than from the usual start, before HSEsol moves any atom, and that state is given. The U itself isn't in the result. In a magnetic alloy or element, HSEsol has several states of the d orbitals, and one of lower symmetry may lie below this one. In our tests in HSE06 one did in four of eight such metals, by 0.04 to 0.21 eV per atom.", "r²SCAN had relaxed the crystal to 10.85 Å³ per atom.", "Band gap (HSEsol): none, so it is a metal."], "on_the_method": {"caveats": ["The U itself isn't in the result. In a magnetic alloy or element, HSEsol has several states of the d orbitals, and one of lower symmetry may lie below this one. In our tests in HSE06 one did in four of eight such metals, by 0.04 to 0.21 eV per atom."]}}, "run_times": {"this_calculation": ["r²SCAN single point (24 atoms, 50 k-points, spin-polarised): 73 s on 4 vCPUs (AMD EPYC).", "r²SCAN single point, 46 runs (24 atoms, 147 k-points, spin-polarised, light settings): 16 s to 7.9 min each on 16 vCPUs, summing to 1.8 h.", "r²SCAN single point, 35 runs (spin-polarised, light settings): from 1.8 min to 27 min (both of those: 24 atoms, 147 k-points) on 32 vCPUs, summing to 3.4 h.", "r²SCAN relaxation, 3 runs (spin-polarised): from 27 s (24 atoms, 192 k-points, 5 steps) to 89 s (48 atoms, 128 k-points, 6 steps) on 16 vCPUs, summing to 2.6 min.", "r²SCAN single point, 3 runs (24 atoms): from 11 s (147 k-points, light settings) to 23 s (50 k-points, spin-polarised) on 4 vCPUs (AMD EPYC), summing to 55 s.", "r²SCAN single point, 9 runs (spin-polarised): from 14 s (24 atoms, 147 k-points, light settings) to 1.9 min (48 atoms, 200 k-points) on 16 vCPUs (AMD EPYC), summing to 4.7 min.", "r²SCAN single point, with its SCF unconverged, 23 runs (spin-polarised, light settings): from 2.5 min to 20 min (both of those: 24 atoms, 147 k-points) on 16 vCPUs, summing to 2.8 h.", "HSEsol single point, 4 runs (24 atoms, 50 k-points, spin-polarised): 3.2 to 25 min each on 32 vCPUs, summing to 59 min.", "HSEsol relaxation, 2 runs (24 atoms, 50 k-points, spin-polarised, 6 steps): 15 to 20 min each on 32 vCPUs (AMD EPYC).", "Together these used 236 vCPU-hours."]}}